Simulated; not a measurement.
{"formula": "Fe3Co2Pt3", "space_group": "Immm", "property": "magnetocrystalline anisotropy and orbital moments", "method": {"name": "r²SCAN with spin–orbit coupling, in the projected form, by second variation, summed by tetrahedra", "program": "dft", "known_error": "On 20 ferromagnetic metals in our tests, given their measured structures and orders, it had the measured easy direction for 16 and the anisotropy constant within a factor of two for 10, but another order can reverse its sign. r²SCAN has no unique form for spins that can tilt. On 60 random magnets with small cells, in the DFT code but with smearing, older PAW data and coarser k-meshes, the spin–orbit part in its multicollinear form, which we trust less, differed from the projected form's by a median of 21%, and had the other sign for 6. In the projected form, second variation came within 10% of self-consistent runs for 56 of the 58 of those that had both."}, "notes": ["The anisotropy field is 2K/M, the magnetic hardness is √(K/μ₀M²), and the bound on the energy product is for a coercivity as large as that field.", "With so heavy an element, second variation can be a third off a self-consistent result.", "The anisotropy is for 0 K, and includes the dipolar energy. We haven't tested the orbital moments against measurements.", "An element's sites are numbered as they come in the structure.", "The remaining notes are on the crystal's structure and ground state.", "r²SCAN puts the magnetic metals Cr, Fe and Co too low in energy beside many of their compounds, so one that has been made can seem unstable, most of all where that element is among its competing phases.", "r²SCAN can give a metal moments that are too large, or that the real one lacks, and can choose the wrong order."], "values": {"anisotropy_constant_MJ_per_m3": 5.31, "anisotropy_energy_meV_per_magnetic_atom": 0.7, "easy_axis": "a", "direction_is_clear_of_the_k_point_error": true, "anisotropy_field_T": 8.5, "magnetic_hardness_parameter": 1.65, "bound_on_the_energy_product_kJ_per_m3": 486, "spin_magnetisation_T": 1.56, "orbital_moments_μB": {"spins along a": {"Fe1": 0.091, "Fe2": 0.065, "Co": 0.064, "Pt1": 0.076, "Pt2": 0.092}, "spins along b": {"Fe1": 0.09, "Fe2": 0.068, "Co": 0.081, "Pt1": 0.081, "Pt2": 0.092}}}, "structure": {"cell": {"a": 3.686, "b": 3.806, "c": 14.979}, "sites": [["Fe", "2a", 0, 0, 0], ["Fe", "4j", 0.5, 0, 0.3637], ["Co", "4i", 0, 0, 0.2507], ["Pt", "2c", 0.5, 0.5, 0], ["Pt", "4j", 0.5, 0, 0.1301]], "relaxed_in": "r²SCAN", "starting_structure": "a calculated one from the Alexandria database"}, "ground_state": {"method": "r²SCAN", "program": "dft", "energy_above_hull_meV_per_atom": 70, "magnetic_order": "ferromagnetic"}, "notes_on_the_results": {"notes": ["Spin–orbit coupling is added to the collinear state by second variation. In r²SCAN the spin moments within atomic spheres are Fe1 3.30, Fe2 3.16, Co 1.97, Pt1 0.39, Pt2 0.40 μB. The magnetic atoms are taken to be those of Fe1, Fe2 and Co.", "The easiest direction is a. Spins along b cost 0.70 meV per magnetic atom more, and along c, the hardest, 0.71. The barrier between the first two is K = 5.31 MJ/m³, to within about 0.18 from the k-points and how they are summed.", "In meV per magnetic atom, the energy along b less that along a is made of +0.76 from spin–orbit coupling in second variation with smearing, −0.05 from removing the smearing and −0.01 from the dipolar fields between the atoms (without a sample's shape). Half the change in each element's spin–orbit energy is Fe −0.12, Co −0.04, Pt +0.91. That splits what two elements cause together equally between them, and would add up to the first part if second order were exact.", "Orbital moments are means over a site's atoms, projected on orthogonalised (Löwdin) atomic orbitals, in second variation, and positive where parallel to the atom's spin.", "The dipolar part is summed over the spin density of the run without spin–orbit coupling. It leaves out each atom's field on itself, taking an atom to be all the points that lie nearest to it.", "In its projected form, r²SCAN sees the spin density only along the direction that is being tested, so a tilt of the spins away from that direction has no exchange field.", "The finest k-mesh has 3,840 points. The directions' energies are summed on it by tetrahedra, which have no smearing but converge more slowly with the k-mesh. The density, the spin and orbital moments and the elements' shares have a Gaussian smearing of 0.1 eV. The PAW data and the cutoff, of 627 eV, are the defaults of the DFT code."]}, "run_times": {"this_property": ["r²SCAN single point (8 atoms, 480 k-points, spin-polarised): 1.9 min on 4 vCPUs (Intel Xeon).", "NumPy and SciPy, dipolar sum over the spin density: 9 s on 4 vCPUs (Intel Xeon).", "r²SCAN single point with force-theorem magnetic anisotropy, continued from the converged state (8 atoms, 480 k-points, 3,840-point k-mesh for the non-self-consistent bands, spin-polarised): 16 min on 4 vCPUs (Intel Xeon).", "Together these used 71 vCPU-minutes."]}}